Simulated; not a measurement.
{"formula": "NiTa2O6", "space_group": "P4_2/mnm", "property": "the electronic and static permittivities, Born charges and optical vibrations at Γ", "method": {"name": "the dielectric response, starting from the crystal as relaxed in r²SCAN+rVV10", "program": "our DFT code", "run_in": "r²SCAN+rVV10, with HSE06's ε∞", "as_run": ["Our DFT code calculated the vibrations at Γ and the Born charges in r²SCAN+rVV10, from the forces and the Berry phases with atoms moved, for the relaxed crystal, in its magnetic order and averaged over that order's domains. Perturbation theory here doesn't take that functional with spin, so the electronic permittivity is HSE06's, on the same structure. In our tests HSE06's electronic permittivity was 5% below the measured one in MnO, and 7 to 25% below PBEsol+U's in four oxides."], "by_quantity": ["birefringence: HSE06, on the structure from r²SCAN+rVV10, of the electrons alone, at long wavelengths; in size", "electronic permittivity: HSE06, on the structure from r²SCAN+rVV10", "refractive index: HSE06, on the structure from r²SCAN+rVV10, of the electrons alone, at long wavelengths"], "in_general": "Perturbation theory gives the electronic permittivity and, except in most magnets, the Born charges. Where it can't take the ground state's functional, another stands in. Harmonic vibrations give the ions' part. Against measurements, r²SCAN's electronic permittivity was typically 5% off (HSE06's 2%), at worst 31% high or 66% low, and the top frequency 3%. Across 120 crystals, r²SCAN's static permittivity was typically 4% off below 20, and 21% above. Our DFT code gives the electrons' response and force constants. A repeat uses VASP. Our own scripts take slopes where runs give only forces or Berry phases, impose symmetry and sum rules, find the modes, and apply Gonze and Lee's formulas."}, "notes": ["Our DFT code calculated the vibrations at Γ and the Born charges in r²SCAN+rVV10, from the forces and the Berry phases with atoms moved, for the relaxed crystal, in its magnetic order and averaged over that order's domains. Perturbation theory here doesn't take that functional with spin, so the electronic permittivity is HSE06's, on the same structure. In our tests HSE06's electronic permittivity was 5% below the measured one in MnO, and 7 to 25% below PBEsol+U's in four oxides."], "structure": {"cell": {"a": 4.712, "c": 9.071}, "sites": [["Ni", "2a", 0, 0, 0], ["Ta", "4e", 0, 0, 0.3314], ["O", "4f", 0.3084, 0.3084, 0], ["O", "8j", 0.2975, 0.2975, 0.3268]], "relaxed_in": "r²SCAN+rVV10", "starting_structure": "a measured one from the Crystallography Open Database"}, "values": {"electronic_permittivity": "4.8 (in HSE06, on the structure from r²SCAN+rVV10)", "static_permittivity": 28.5, "refractive_index": "2.192 (in HSE06, on the structure from r²SCAN+rVV10)", "birefringence": "0.103 (in HSE06, on the structure from r²SCAN+rVV10)", "lowest_optical_vibration_at_Γ_in_cm⁻¹": "32 (in r²SCAN+rVV10)", "highest_vibration_at_Γ_without_the_longitudinal_shift_in_cm⁻¹": "888 (in r²SCAN+rVV10)", "highest_vibration_at_Γ_with_the_longitudinal_shift_in_cm⁻¹": 888}, "notes_on_the_results": {"notes": ["Electronic permittivity ε∞, with the ions held: 4.65 in the plane of a and b and 5.11 along c, with a mean of 4.80. Well below the gap and above the vibrations, the mean gives a refractive index of 2.192, and the birefringence is 0.103, with the higher index for a field along c.", "Born charges in e, as means over directions: Ni +2.15 (principal values +1.76, +2.28 and +2.42), Ta +7.37 (principal values +6.14, +7.91 and +8.07), O1 −2.67 (principal values −3.97, −2.85 and −1.20), O2 −2.89 (principal values −5.18, −2.24 and −1.25).", "Static permittivity, with the ions free and the cell held: 26.2 in the plane of a and b and 32.9 along c, with a mean of 28.5. Of the 23.6 that the ions add to the mean, 7.34 comes from the vibration at 288 cm⁻¹ (kinetic energy 70% O and 25% Ni), 4.01 from that at 245 cm⁻¹ (46% Ni, 33% Ta and 21% O) and 3.67 from that at 198 cm⁻¹ (55% Ni, 26% Ta and 18% O). The lowest vibration that adds 0.1 or more is at 140 cm⁻¹ (48% Ni and 45% Ta), and adds 0.13. The polar vibrations' mean frequency, weighted by what each adds and taken over inverse squares, is 258 cm⁻¹.", "Optical vibrations at Γ, without the longitudinal shift, run from 32 to 888 cm⁻¹, and number 51. The lowest one's kinetic energy is 99% Ta, and the highest one's 99% O. With the field that a long polar wave brings, the polar vibrations reach 877 cm⁻¹ at most, so the highest frequency is still the 888 of one that isn't polar.", "For comparison, the crystal was relaxed again and calculated wholly in PBEsol, with a U of 6.2 eV on Ni, without dispersion forces. Its volume there is 1.0% larger. That gives a mean electronic permittivity of 5.66 and a static one of 30.6, with the lowest vibration at 32 cm⁻¹."]}, "run_times": {"this_calculation": ["Our DFT code, r²SCAN+rVV10 finite-difference Γ-point phonons with their ground state (36 atoms, 32 k-points, spin-polarised): 91 min on 16 vCPUs (AMD EPYC).", "Our DFT code, r²SCAN+rVV10 single point with Berry-phase polarisation, 31 runs (36 atoms, 72 k-points, spin-polarised): 2.2 to 11 min each on 16 vCPUs, summing to 2.4 h.", "Our DFT code, HSE06 single point (36 atoms, 12 k-points, spin-polarised): 7.5 min on 16 vCPUs (Intel Xeon).", "Our DFT code, HSE06 DFPT permittivity and Born charges with their ground state (36 atoms, 12 k-points, spin-polarised): 30 min on 32 vCPUs (Intel Xeon).", "Our DFT code, PBEsol+U single point (36 atoms, 24 k-points, spin-polarised): 59 s on 4 vCPUs (AMD EPYC).", "Our DFT code, PBEsol+U single point (36 atoms, 90 k-points, spin-polarised): 24 s on 16 vCPUs (AMD EPYC).", "Our DFT code, PBEsol+U relaxation (36 atoms, 24 k-points, spin-polarised, 6 steps): 65 s on 16 vCPUs (AMD EPYC).", "Our DFT code, PBEsol+U single point with band energies, 2 runs (36 atoms, 90 k-points, spin-polarised): 61 s (bands at 15 k-points) and 72 s (bands at 55 k-points) on 16 vCPUs (AMD EPYC).", "Our DFT code, PBEsol+U DFPT Γ-point phonons, permittivity and Born charges with their ground state (36 atoms, 24 k-points, 96-point k-mesh for the field's response in a reduced basis, spin-polarised): 54 min on 16 vCPUs (AMD EPYC).", "Together these used 95 vCPU-hours."]}}